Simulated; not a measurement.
{"formula": "ZrMo2O8", "space_group": "P-3m1", "property": "thermal expansion", "method": {"name": "harmonic phonons by finite displacements in r²SCAN+rVV10", "program": "Our DFT code for the forces and phonopy 4.13 for the interpolation, with our own scripts for the force constants and sums", "known_error": "In our tests of r²SCAN, 11 of 136 crystals with a measured structure had an imaginary mode, and in 7 crystals whose lowest mode was at 20i to 73i cm⁻¹, VASP's lay within 9 cm⁻¹ of it."}, "notes": ["The remaining notes are on the crystal's structure and ground state.", "In a wide-gap oxide of Ti, V, Nb, Ta, Mo or W, the gap in r²SCAN+rVV10 is typically 0 to 15% below the measured edge of absorption, by our tests."], "caution": "The crystal's structure or ground state is in some doubt; see the notes after the results.", "values": {"mean_linear_expansion_at_300_K_1e-6_per_K": null}, "structure": {"cell": {"a": 5.922, "c": 5.526}, "sites": [["Zr", "1a", 0, 0, 0], ["Mo", "2d", "1/3", "2/3", 0.3111], ["O", "2d", "1/3", "2/3", 0.6188], ["O", "6i", 0.1677, 0.8323, 0.2109]], "relaxed_in": "r²SCAN+rVV10", "starting_structure": "a calculated one from the Materials Project"}, "ground_state": {"method": "r²SCAN+rVV10", "program": "our DFT code", "energy_above_hull_meV_per_atom": 33, "magnetic_order": "none"}, "notes_on_the_results": {"notes": ["No expansion was calculated, since the quasi-harmonic approximation needs every phonon to be real.", "There are imaginary modes at 1 of the 4 wavevectors that were calculated. The lowest calculated mode is 15i cm⁻¹ at L. It has 50% of its kinetic energy on O, 28% on Zr and 23% on Mo. O moves furthest. So the crystal would probably distort at 0 K, unless zero-point motion prevents it. Heat can make such a structure stable, which harmonic phonons can't show. The interpolation between the waves goes down to 28i cm⁻¹, which may be its own error.", "The remaining notes are on the crystal's structure and ground state.", "The crystal lies 33 meV per atom above another structure of this formula, a measured one (COD 1540280) in space group C2/c."]}, "run_times": {"this_property": ["Our DFT code, r²SCAN+rVV10 single point, 11 runs (11 atoms, 4×4×4 k-mesh): 7 to 13 s each on 4 vCPUs (AMD EPYC), summing to 2.1 min.", "Our DFT code, r²SCAN+rVV10 single point, 27 runs (22 atoms, 32 k-points): 7 to 13 s each on 16 vCPUs, summing to 4.4 min.", "Our DFT code, r²SCAN DFPT permittivity and Born charges with their ground state (11 atoms, 4×4×4 k-mesh, further k-points of its own for the field's response): 8 s on 16 vCPUs (Intel Xeon).", "phonopy, phonon spectrum and thermal properties from given force constants (11 atoms): 4 s on 4 vCPUs (AMD EPYC).", "phonopy, phonon density of states from given force constants (11 atoms): 2 s on 4 vCPUs (AMD EPYC).", "Together these used 81 vCPU-minutes."]}}